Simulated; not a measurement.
{"material": "amorphous SiO₂/largely crystalline HfO₂ with an oxide layer of 75% Gd and 25% Ba", "family": "dipole layers between amorphous silica and largely crystalline hafnia", "design": {"dopant": "Ba", "codopant": "Gd", "share": 75}, "added_cations_1e14_per_cm2": {"Ba": 1.81, "Gd": 5.44}, "method": "Learned potentials made this structure. NEP89 quenched the two films, and PET-MAD relaxed them, and then, with every mass set to 25 u, melted the middle of the stack at 5000 K, held it at 3200 K for 4.5 ps, cooled it to 1400 K in 9 ps and then to 100 K, and relaxed it. r²SCAN in VASP at 420 eV (PAW, Γ point, dipole correction) then relaxed it for up to 12 steps, towards 0.12 eV/Å. Atoms tagged 0 stayed where the potentials put them, and those tagged 2 moved as one body. A threshold shift is the vacuum step of a blank, which is the same stack with a layer of HfO₂, less this stack's. The learned potential is poor for open 4f shells, so it melted Y in place of Gd, and only the DFT relaxation tells the two apart. There Gd is trivalent, with its 4f electrons held in the core, so their levels are left out of the gap. Our DFT code has no PAW file of Eu, Gd or Yb with 4f in the core, so VASP calculated these cells. The undoped ones are our DFT code's.", "check_against_measurements": "This method missed its check: for six elements, differences between mean shifts were 0.32 V off, where 0.25 was allowed and predicting no change gives 0.44. That supports a large change's direction, and not its size. The other quantities are unchecked. No measured shift was compared for Ba. Measured with Gd alone, in other stacks: about −0.35 V from a cap of unknown dose, though +0.11 V without the gate's silicon overlayer (Caraveo-Frescas et al., Applied Physics Letters, 2012).", "limits": "There is no silicon channel, gate metal or fixed charge, and the layer was put at the interface by hand. The potentials have no explicit long-range electrostatics. PET-MAD's energies favour large dipoles more than r²SCAN's do, so it probably exaggerates differences between layers. The slab's free faces can set its gap. The melt's height is fixed by an assumed volume for each oxide, which the added thickness mostly repeats.", "note": "This is one small glass. Its step scatters from glass to glass by 0.6 to 1.2 V, depending on the layer, so only the mean of many is a prediction. A state's shares are of its weight inside VASP's PAW spheres, and another division would give other shares.", "zero_of_the_shifts": "The blank only adds HfO₂ to HfO₂, which should shift nothing, yet its vacuum step lies 0.26 ± 0.05 V from that of the stack with no layer, for an unknown cause. So the zero of these shifts is unsure by about that much, and those from the blank were mostly more negative than the measured ones.", "threshold_shift_of_all_cells_V": {"mean": -0.857, "standard_error": 0.074, "cells": 128, "mean_from_the_stack_with_no_layer": -0.592}, "r2SCAN": {"vacuum_step_hafnia_less_silica_eV": -0.825, "slab_gap_eV": 4.461, "highest_filled_state_shares": {"O": 0.92, "Si": 0.0, "Hf": 0.05, "Gd": 0.02, "Ba": 0.01}, "lowest_empty_state_shares": {"O": 0.15, "Si": 0.0, "Hf": 0.82, "Gd": 0.03, "Ba": 0.0}, "threshold_shift_V": -0.865, "largest_force_left_eV_per_angstrom": 0.825, "dopants": {"Ba": {"effective_coordination_number": 5.64, "oxygen_bond_angstrom": 2.769, "share_of_its_oxygens_on_Si": 0.58, "share_of_its_oxygens_on_Hf": 0.58}, "Gd": {"effective_coordination_number": 5.56, "oxygen_bond_angstrom": 2.311, "share_of_its_oxygens_on_Si": 0.6, "share_of_its_oxygens_on_Hf": 0.6}}, "Si_O_Si_bridges": 38, "oxygens_on_one_Si": 20, "O_O_bonds": 0}, "structure_from_the_learned_potentials": {"cell_angstrom": [10.5, 10.5, 29.0], "elements": "O O O O O O O O O Si O O Si Si O Si Si Si O O O O O O O Si O O O O O Si O O O O O O O O O O Si Si Si O Si O O O Si O O O Si Si O O Si Si Si O Si O Si Si O O Si O Si Si O Hf O O O O O O O Hf Hf O O O Hf Hf O Hf O O O Hf Hf O Hf O O O Hf O O O O O O Hf O O O O Hf O O Hf O Hf Hf O O O O Hf O Hf O O O O O Hf O Hf Hf O Hf Hf O Hf O Hf O O Gd Gd Gd O O O Gd O O O O Ba Ba Gd O O O Gd O", "tags": "1001000100101011101011011101100011011110001100100000001011101111101100002221211212211121211222111111121212112122211111221221121112222212212221221111111111111111111", "positions_angstrom": [[0.864, 3.455, 11.903], [7.977, 2.748, 6.783], [0.426, 9.484, 7.366], [7.931, 4.281, 12.483], [2.584, 2.646, 5.656], [4.185, 0.449, 6.117], [9.515, 9.741, 5.179], [10.102, 9.076, 12.182], [2.039, 4.202, 7.682], [7.746, 1.691, 7.979], [0.123, 3.952, 14.831], [6.371, 1.012, 7.522], [3.271, 1.862, 9.01], [0.568, 9.525, 5.739], [4.882, 4.571, 13.971], [5.12, 4.331, 9.175], [8.115, 5.726, 11.852], [9.56, 9.828, 8.153], [3.877, 0.497, 9.712], [1.297, 8.131, 5.242], [8.316, 5.935, 10.218], [2.527, 2.791, 10.145], [8.597, 4.931, 5.542], [8.341, 2.143, 15.0], [7.442, 2.048, 9.569], [2.052, 4.146, 10.926], [0.085, 3.268, 6.154], [0.617, 0.804, 11.31], [6.276, 10.288, 10.319], [8.351, 9.051, 7.398], [9.152, 0.88, 7.983], [5.559, 10.349, 6.775], [6.246, 1.675, 12.163], [6.912, 6.706, 12.44], [2.138, 6.81, 7.417], [4.45, 8.476, 10.544], [9.789, 9.533, 9.71], [2.725, 5.116, 12.058], [5.092, 4.485, 10.763], [9.245, 4.48, 8.126], [2.243, 1.184, 7.808], [7.773, 6.522, 7.493], [9.86, 10.278, 11.149], [9.787, 7.899, 13.208], [9.147, 3.828, 6.617], [1.614, 5.299, 5.359], [4.3, 5.932, 14.624], [8.038, 7.598, 5.156], [1.598, 0.23, 5.406], [6.657, 4.666, 8.752], [1.607, 3.85, 6.164], [4.051, 5.562, 8.676], [10.165, 6.702, 6.522], [6.602, 9.758, 5.635], [7.076, 1.113, 10.885], [1.216, 6.734, 6.082], [9.533, 6.415, 12.461], [2.703, 5.828, 14.97], [4.931, 9.697, 9.589], [2.69, 1.112, 6.239], [8.744, 5.854, 16.783], [0.015, 1.631, 13.724], [9.927, 2.512, 14.991], [0.092, 9.313, 16.467], [1.054, 1.852, 12.492], [8.066, 5.465, 8.673], [4.502, 2.898, 8.582], [8.499, 0.565, 11.463], [8.619, 6.443, 6.12], [5.19, 9.317, 8.007], [2.451, 5.576, 8.43], [8.099, 9.102, 5.786], [5.53, 3.985, 22.027], [4.06, 7.486, 23.414], [2.764, 2.239, 23.789], [4.686, 7.214, 13.624], [5.206, 9.235, 23.84], [6.803, 5.748, 20.126], [1.819, 7.54, 18.11], [8.059, 3.987, 21.837], [4.196, 2.262, 19.632], [6.646, 5.735, 22.317], [1.395, 2.238, 22.314], [1.644, 2.25, 20.172], [9.355, 5.593, 20.024], [5.395, 2.244, 15.778], [1.397, 9.237, 22.312], [0.314, 5.856, 18.675], [10.458, 2.235, 23.841], [3.213, 0.484, 19.72], [7.699, 6.744, 17.746], [2.765, 9.24, 23.786], [2.763, 5.741, 23.788], [4.06, 0.485, 23.417], [8.042, 4.018, 19.623], [7.147, 0.811, 17.799], [3.011, 3.969, 19.598], [4.177, 9.304, 20.086], [1.342, 3.981, 18.242], [5.306, 6.366, 15.844], [4.849, 9.228, 16.853], [2.81, 7.487, 21.829], [1.647, 9.242, 20.187], [5.204, 5.735, 23.839], [10.402, 1.839, 16.428], [8.014, 5.738, 23.793], [6.853, 2.244, 20.198], [5.501, 2.236, 17.774], [0.28, 3.988, 22.027], [7.29, 9.222, 20.047], [0.281, 7.488, 22.026], [10.458, 9.237, 23.84], [9.31, 7.487, 23.419], [1.73, 0.563, 18.245], [9.175, 4.575, 17.747], [6.83, 7.289, 14.576], [9.322, 2.407, 19.613], [0.571, 9.302, 18.447], [4.059, 3.984, 23.417], [8.06, 0.487, 21.835], [9.882, 7.833, 19.102], [8.016, 2.239, 23.794], [8.061, 7.486, 21.835], [0.431, 2.143, 18.492], [1.643, 5.769, 20.18], [6.647, 2.237, 22.319], [10.264, 6.471, 16.661], [4.082, 5.711, 19.715], [4.409, 0.402, 17.839], [2.809, 0.487, 21.831], [5.532, 0.487, 22.027], [9.312, 0.486, 23.418], [0.281, 0.487, 22.023], [1.395, 5.738, 22.313], [3.217, 7.594, 19.73], [5.206, 2.236, 23.844], [6.648, 9.236, 22.317], [7.954, 0.643, 19.677], [5.534, 7.486, 22.026], [9.31, 3.986, 23.421], [8.015, 9.239, 23.792], [8.08, 7.34, 19.746], [2.807, 3.987, 21.833], [10.457, 5.737, 23.842], [5.493, 5.67, 18.032], [0.944, 5.338, 13.459], [6.612, 3.124, 13.85], [7.948, 5.782, 15.36], [4.066, 3.893, 17.72], [0.695, 7.504, 13.898], [8.718, 0.12, 16.36], [4.604, 7.74, 18.093], [2.537, 1.643, 13.047], [3.374, 9.105, 15.618], [8.573, 8.296, 14.172], [4.175, 10.297, 12.821], [2.909, 2.942, 15.581], [4.722, 6.414, 11.551], [6.493, 8.996, 15.654], [9.578, 0.169, 18.522], [1.655, 5.339, 9.841], [1.607, 7.814, 15.855], [6.724, 3.827, 18.103]]}, "structure_after_r2SCAN": {"cell_angstrom": [10.5, 10.5, 29.0], "elements": "O O O O O O O O O Si O O Si Si O Si Si Si O O O O O O O Si O O O O O Si O O O O O O O O O O Si Si Si O Si O O O Si O O O Si Si O O Si Si Si O Si O Si Si O O Si O Si Si O Hf O O O O O O O Hf Hf O O O Hf Hf O Hf O O O Hf Hf O Hf O O O Hf O O O O O O Hf O O O O Hf O O Hf O Hf Hf O O O O Hf O Hf O O O O O Hf O Hf Hf O Hf Hf O Hf O Hf O O Gd Gd Gd O O O Gd O O O O Ba Ba Gd O O O Gd O", "tags": "1001000100101011101011011101100011011110001100100000001011101111101100002221211212211121211222111111121212112122211111221221121112222212212221221111111111111111111", "positions_angstrom": [[0.878, 3.472, 11.828], [7.977, 2.748, 6.783], [0.426, 9.484, 7.366], [7.993, 4.367, 12.27], [2.584, 2.646, 5.656], [4.185, 0.449, 6.117], [9.515, 9.741, 5.179], [10.128, 9.237, 12.192], [2.039, 4.202, 7.682], [7.746, 1.691, 7.979], [-0.188, 3.966, 14.537], [6.371, 1.012, 7.522], [3.28, 1.879, 8.982], [0.568, 9.525, 5.739], [4.936, 4.757, 13.464], [5.116, 4.296, 9.13], [8.18, 5.857, 11.785], [9.56, 9.828, 8.153], [3.916, 0.539, 9.686], [1.297, 8.131, 5.242], [8.344, 6.063, 10.154], [2.545, 2.844, 10.083], [8.597, 4.931, 5.542], [8.311, 1.935, 14.695], [7.428, 2.104, 9.535], [2.039, 4.185, 10.877], [0.085, 3.268, 6.154], [0.625, 0.875, 11.07], [6.321, 10.288, 10.25], [8.351, 9.051, 7.398], [9.152, 0.88, 7.983], [5.559, 10.349, 6.775], [6.217, 1.689, 12.057], [6.957, 6.838, 12.359], [2.138, 6.81, 7.417], [4.454, 8.508, 10.52], [9.752, 9.495, 9.7], [2.701, 5.175, 11.986], [5.056, 4.377, 10.712], [9.245, 4.48, 8.126], [2.243, 1.184, 7.808], [7.773, 6.522, 7.493], [9.872, 10.345, 11.074], [9.896, 8.017, 13.184], [9.147, 3.828, 6.617], [1.614, 5.299, 5.359], [4.34, 5.946, 14.363], [8.038, 7.598, 5.156], [1.598, 0.23, 5.406], [6.657, 4.666, 8.752], [1.607, 3.85, 6.164], [4.051, 5.562, 8.676], [10.165, 6.702, 6.522], [6.602, 9.758, 5.635], [7.08, 1.132, 10.821], [1.216, 6.734, 6.082], [9.566, 6.565, 12.424], [2.795, 5.876, 14.846], [4.936, 9.718, 9.575], [2.69, 1.112, 6.239], [8.811, 5.818, 16.31], [0.079, 1.57, 13.5], [9.856, 2.444, 14.69], [0.293, 9.361, 15.99], [1.117, 1.856, 12.286], [8.066, 5.465, 8.673], [4.498, 2.898, 8.479], [8.509, 0.623, 11.398], [8.619, 6.443, 6.12], [5.19, 9.317, 8.007], [2.451, 5.576, 8.43], [8.099, 9.102, 5.786], [5.536, 4.081, 21.498], [4.067, 7.581, 22.885], [2.771, 2.334, 23.26], [4.599, 7.373, 13.5], [5.213, 9.331, 23.311], [6.832, 5.829, 19.638], [1.787, 7.644, 17.676], [8.066, 4.082, 21.308], [4.143, 2.439, 19.329], [6.653, 5.831, 21.789], [1.402, 2.334, 21.785], [1.592, 2.421, 19.682], [9.365, 5.664, 19.513], [5.451, 2.435, 15.498], [1.403, 9.333, 21.783], [0.341, 5.996, 18.173], [10.464, 2.331, 23.312], [3.064, 0.74, 19.194], [7.791, 6.78, 17.261], [2.772, 9.336, 23.258], [2.77, 5.837, 23.259], [4.066, 0.581, 22.888], [8.077, 4.084, 19.136], [6.682, 0.517, 17.434], [2.985, 4.162, 19.162], [4.217, 9.581, 19.097], [1.377, 4.144, 17.767], [5.478, 6.25, 15.489], [5.026, 9.68, 16.841], [2.816, 7.583, 21.301], [1.693, 9.356, 19.666], [5.211, 5.83, 23.311], [10.446, 1.88, 16.1], [8.021, 5.834, 23.264], [6.779, 2.308, 19.607], [5.466, 2.454, 17.539], [0.286, 4.084, 21.499], [7.209, 9.229, 19.603], [0.287, 7.583, 21.498], [10.465, 9.333, 23.311], [9.317, 7.582, 22.891], [1.499, 0.744, 17.845], [9.24, 4.55, 17.314], [6.835, 7.349, 14.4], [9.22, 2.361, 19.063], [0.489, 9.423, 17.939], [4.065, 4.08, 22.889], [8.067, 0.583, 21.306], [9.922, 7.893, 18.654], [8.023, 2.334, 23.266], [8.068, 7.582, 21.306], [0.356, 2.417, 17.994], [1.629, 5.863, 19.694], [6.654, 2.333, 21.791], [10.309, 6.454, 16.176], [4.046, 5.923, 19.297], [4.027, 0.934, 17.293], [2.816, 0.583, 21.302], [5.538, 0.583, 21.499], [9.319, 0.581, 22.889], [0.288, 0.583, 21.495], [1.402, 5.834, 21.785], [3.195, 7.781, 19.178], [5.213, 2.332, 23.315], [6.654, 9.332, 21.788], [7.827, 0.623, 19.139], [5.54, 7.582, 21.498], [9.316, 4.082, 22.892], [8.022, 9.335, 23.264], [8.133, 7.396, 19.263], [2.814, 4.083, 21.304], [10.464, 5.833, 23.313], [5.518, 5.804, 17.66], [0.974, 5.405, 13.501], [6.597, 3.208, 13.639], [7.984, 5.744, 14.92], [4.099, 4.024, 17.4], [0.854, 7.64, 13.751], [8.569, -0.164, 15.748], [4.444, 7.825, 17.417], [2.598, 1.614, 12.833], [3.7, 9.646, 15.329], [8.677, 8.416, 14.193], [4.384, 10.271, 12.762], [2.89, 2.326, 15.409], [4.706, 6.374, 11.454], [6.524, 9.082, 15.476], [9.27, -0.042, 17.917], [1.612, 5.375, 9.802], [2.135, 8.101, 15.505], [6.795, 3.96, 17.617]]}, "run_times": ["melt and quench of 2 cells with the learned potential PET-MAD, 64 runs (163 atoms): 2,073 to 5,103 s each on 4 vCPUs (AMD EPYC, Intel Xeon).", "r²SCAN relaxation in VASP, 128 runs (163 atoms): 1,079 to 4,768 s each on 16 vCPUs (AMD EPYC, Intel Xeon).", "HSE06 single point in VASP, 4 runs (163 atoms): 1,829 to 2,457 s each on 16 vCPUs (AMD EPYC, Intel Xeon)."]}